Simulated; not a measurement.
{"formula": "CdGaAlS4", "space_group": "I-4", "property": "refractive index and optical absorption", "method": {"name": "r²SCAN by independent particles, moved to HSE06's gap, without excitons, local fields, phonons or spin–orbit coupling", "program": "dft", "known_error": "In our tests on 54 crystals with direct gaps over 1.2 eV, it missed the refractive index measured below the gap by 3% on average, while Abbe numbers were about a quarter too high, and absorption near the edge was often only half the measured."}, "notes": ["The onsets share the error of HSE06's gap. In our tests on 150 semiconductors to which it gave 1 to 4 eV, HSE06 missed the measured gap by 0.3 eV on average, and was up to about 1 eV too narrow in ionic ones.", "The remaining notes are on the crystal's structure and ground state.", "The gap in r²SCAN is typically 20 to 30% too narrow, by our tests."], "structure": {"cell": {"a": 5.602, "c": 10.153}, "sites": [["Cd", "2a", 0, 0, 0], ["Ga", "2b", 0, 0, 0.5], ["Al", "2c", 0, 0.5, 0.25], ["S", "8g", 0.2239, 0.2361, 0.3641]], "relaxed_in": "r²SCAN", "starting_structure": "a calculated one, made by putting other elements into a structure from the Materials Project or the Crystallography Open Database and relaxing it with the learned potential PET-OMat"}, "values": {"refractive_index_at_long_wavelengths": 2.24, "electronic_permittivity": 5.02, "refractive_index_at_589_nm": 2.33, "refractive_index_at_589_nm_by_polarisation": {"across c": 2.34, "along c": 2.32}, "birefringence_at_long_wavelengths": 0.012, "birefringence_at_589_nm": 0.011, "abbe_number": 19, "onset_of_direct_absorption_at_1_per_μm_eV": 3.6, "onset_above_band_gap_eV": 0.03, "onset_of_direct_absorption_at_10_per_μm_eV": 4.41, "direct_absorption_at_589_nm_per_μm": 0, "efficiency_of_an_ideal_solar_cell_0.5_μm_thick_by_direct_absorption_percent": 0.9}, "ground_state": {"method": "r²SCAN", "program": "dft", "energy_above_hull_meV_per_atom": 1, "magnetic_order": "none"}, "notes_on_the_results": {"notes": ["Every transition is moved up by 0.58 eV, which makes the least direct gap 3.57 eV, as in HSE06. That is also its band gap.", "The transition across r²SCAN's least direct gap, at Γ, is allowed: its Kane energy 2|p|²/m is 5.70 eV, as a mean over polarisations (8.6 across c and 0.00 along c). That is summed over the 2 transitions within about 0.03 eV of the lowest. Another strong transition lies only 0.05 eV higher, and isn't counted.", "The polarisations' onsets lie close together: their spread, from where one reaches 1 per μm to where all do, is 0.04 eV.", "Up to 11 eV, the mean ε₂, smoothed by 0.1 eV, has a peak of 8.7 at 6.8 eV."]}, "run_times": {"this_property": ["HSE06 single point with band energies (7 atoms, 4×4×4 k-mesh, bands at 2 k-points): 12 s on 16 vCPUs (Intel Xeon).", "r²SCAN single point with independent-particle optics (7 atoms, 5×5×5 k-mesh, 61 bands, k·p interpolation between the k-points): 31 s on 4 vCPUs (Intel Xeon).", "r²SCAN single point with independent-particle optics (7 atoms, 5×5×5 k-mesh, 1 k-point for the optics, 15 empty bands): 13 s on 4 vCPUs (Intel Xeon).", "Together these used 6.1 vCPU-minutes."]}}